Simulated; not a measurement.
{"formula": "Sr4BiNTe", "space_group": "I4mm", "property": "Seebeck coefficient against doping and temperature", "of": {"carriers": "holes"}, "method": {"name": "Boltzmann equation at a constant relaxation time, on r²SCAN's bands with spin–orbit coupling and without rVV10", "program": "The DFT code and BoltzTraP2 26.3.1", "known_error": "In our tests on 18 doped crystals with gaps under 1 eV in r²SCAN, it missed 76 measured coefficients by 24 μV/K in the median, and nine in ten by under 100. Our checks add no k-points between the lines that a note describes, so a value can occasionally be off by several times what they show, above all where many bands cross near an edge, as in a supercell."}, "notes": ["Each mass is that of one parabolic band with as many holes and the same conductivity or Seebeck coefficient. Those are of the holes alone, and count the undoped crystal's own among them.", "The values without an axis are for grains of all orientations side by side.", "While one sign of carrier conducts, the coefficient depends on how the relaxation time changes with energy, and not on its length. The second set of values has scattering in proportion to the density of states, which in doped crystals missed measurements by more, nearly always falling short, and sometimes had the wrong sign.", "Doping only moves the Fermi level in the static crystal's bands, which is crude at 10²¹ per cm³. Phonon drag and polarons are left out, and whether the crystal can be so doped or so heated isn't calculated.", "The remaining notes are on the crystal's structure and ground state.", "Without spin–orbit coupling, the gap in r²SCAN+rVV10 of a compound of Pb, Bi or Po can be far wider than the real one, as it is in PbTe and Bi₂Te₃.", "With spin–orbit coupling a gap in r²SCAN+rVV10 is usually too narrow, so it needn't be nearer the real one than the gap without."], "caution": "Some of these results are doubtful; see the notes after them.", "structure": {"cell": {"a": 5.073, "c": 17.073}, "sites": [["Sr", "2a", 0, 0, 0], ["Sr", "2a", 0, 0, 0.3198], ["Sr", "4b", 0, 0.5, 0.1603], ["Bi", "2a", 0, 0, 0.8003], ["N", "2a", 0, 0, 0.1457], ["Te", "2a", 0, 0, 0.5173]], "relaxed_in": "r²SCAN+rVV10", "starting_structure": "a calculated one, made by putting other elements into a structure from the Materials Project or the Crystallography Open Database and relaxing it with the learned potential PET-OMat"}, "values": {"net_doping_per_cm3": [1e+18, 1e+19, 1e+20, 1e+21], "seebeck_coefficient_microvolt_per_K": {"300 K": [410, 222, 91, 36], "600 K": [526, 334, 166, 73], "900 K": [283, 405, 230, 108]}, "seebeck_coefficient_with_scattering_by_density_of_states_microvolt_per_K": {"300 K": [349, 162, 34, -14], "600 K": [442, 250, 84, -7], "900 K": [33, 300, 131, 8]}, "seebeck_coefficient_by_axis_microvolt_per_K": {"a": {"300 K": [408, 220, 88, 40], "600 K": [525, 332, 167, 80], "900 K": [264, 408, 234, 115]}, "c": {"300 K": [421, 233, 102, 13], "600 K": [534, 340, 163, 34], "900 K": [373, 394, 209, 62]}}, "conductivity_over_relaxation_time_1e18_per_ohm_m_s": {"300 K": [0.053, 0.51, 4.3, 26], "600 K": [0.044, 0.44, 3.9, 25], "900 K": [0.06, 0.37, 3.4, 24]}, "conductivity_over_relaxation_time_by_axis_1e18_per_ohm_m_s": {"a": {"300 K": [0.066, 0.63, 5.1, 34], "600 K": [0.054, 0.53, 4.7, 32], "900 K": [0.074, 0.45, 4.2, 30]}, "c": {"300 K": [0.028, 0.27, 2.6, 12], "600 K": [0.025, 0.25, 2.4, 11], "900 K": [0.031, 0.21, 1.9, 10]}}, "undoped_seebeck_coefficient_microvolt_per_K": {"600 K": -183, "900 K": -145}, "undoped_seebeck_coefficient_with_scattering_by_density_of_states_microvolt_per_K": {"600 K": -381, "900 K": -304}, "undoped_seebeck_coefficient_by_axis_microvolt_per_K": {"a": {"600 K": -215, "900 K": -169}, "c": {"600 K": 9, "900 K": 1}}, "undoped_conductivity_over_relaxation_time_1e18_per_ohm_m_s": {"600 K": 0.0028, "900 K": 0.054}, "undoped_conductivity_over_relaxation_time_by_axis_1e18_per_ohm_m_s": {"a": {"600 K": 0.0036, "900 K": 0.07}, "c": {"600 K": 0.0012, "900 K": 0.023}}, "undoped_carriers_of_each_sign_per_cm3": {"600 K": 2.3e+16, "900 K": 5.1e+17}, "fermi_level_below_the_valence_band_top_eV": {"300 K": [-0.06, 0.01, 0.12, 0.37], "600 K": [-0.18, -0.06, 0.09, 0.35], "900 K": [-0.32, -0.16, 0.04, 0.32]}, "conductivity_mass_in_electron_masses": {"300 K": [0.53, 0.55, 0.66, 1.1], "600 K": [0.64, 0.64, 0.72, 1.1], "900 K": [0.76, 0.77, 0.83, 1.2]}, "seebeck_mass_in_electron_masses": {"300 K": [0.52, 0.54, 0.69, 1.2], "600 K": [0.65, 0.67, 0.77, 1.3], "900 K": [0.81, 0.81, 0.89, 1.3]}, "highest_power_factor_over_relaxation_time_1e10_W_per_m_K2_s": {"300 K": 3.7, "600 K": 14, "900 K": 27}, "doping_at_that_power_factor_per_cm3": {"300 K": 2e+20, "600 K": 1e+21, "900 K": 1e+21}, "seebeck_coefficient_at_that_power_factor_microvolt_per_K": {"300 K": 72, "600 K": 73, "900 K": 108}, "with_a_coefficient_of_at_least_100_microvolt_per_K": {"highest_power_factor_over_relaxation_time_1e10_W_per_m_K2_s": {"300 K": 3.4, "600 K": 12}, "doping_at_that_power_factor_per_cm3": {"300 K": 8e+19, "600 K": 4e+20}, "seebeck_coefficient_at_that_power_factor_microvolt_per_K": {"300 K": 101, "600 K": 101}}, "gap_of_these_bands_eV": 0.72}, "ground_state": {"method": "r²SCAN+rVV10", "program": "dft", "energy_above_hull_meV_per_atom": 31, "magnetic_order": "none"}, "notes_on_the_results": {"notes": ["The undoped crystal's own electrons and holes change the coefficient by 10 μV/K or more up to 10¹⁸ per cm³ at 900 K, and the second set's often at heavier doping and lower temperature too. Those values hang on the gap, and on giving electrons and holes the same relaxation time. r²SCAN usually makes a gap too narrow. HSE06 gives these bands a gap of 0.94 eV.", "The bands have a gap of 0.72 eV, against a gap of 0.95 eV without spin–orbit coupling.", "Within 0.3 eV of their top, the valence bands have maxima at Γ (one valley), at a point near k = (0.03, 0.03, 0) (one valley, in one spin–orbit branch, 0.13 eV lower) and at Γ (one valley, in one spin–orbit branch, 0.15 eV lower). Here k is in the reciprocal axes of the conventional cell. Valleys with a barrier of under 15 meV between them count as one. Where the coupling parts the spins, a valley that is named for a point may lie beside it. Where two bands cross, the interpolation can make the crossing look like a valley.", "The sums count the calculated bands' states within 1.2 eV of the band edges, with BoltzTraP2's limit on the Fermi function's argument (fd._FD_XMAX) set to 60. For the second set, our script finds the mean squared velocity at each energy in bins of 0.005 meV, on up to eight randomly shifted k-meshes.", "BoltzTraP2 interpolated the bands from 166 k-points that symmetry leaves distinct, and misses further points near the edges by about 1 meV. The crystal's lattice planes lie up to 8.5 Å apart, so each k-point near a band edge was put on a line of 12 across the zone, at right angles to those planes. As a check, the sums were repeated with lines of half as many, and with a Fourier series that is smoother from one line to the next, each time with other random shifts. That changes the given tables of Seebeck coefficients and conductivities by 1% or less, with a coefficient's size taken as at least 86 μV/K and at most 500.", "The undoped values hang on the gap, and the coefficient above all on the assumption that electrons and holes have the same relaxation time. At 600 K they hold only for a perfect crystal, since a real one's defects can outnumber so few carriers. At 300 K so few carriers cross the gap that they aren't given.", "The highest power factor is sought among the dopings of 10¹⁷ to 10²¹ per cm³ that give the coefficient the carriers' own sign, and leave the Fermi level within 0.5 eV of the gap. At 600 and 900 K it is still rising at one of those limits. At 300 and 600 K its coefficient is under 100 μV/K in size, so the carriers' own conduction of heat would leave a poor thermoelectric."]}, "run_times": {"this_property": ["r²SCAN single point, 2 runs (7 atoms): 10 s (75 k-points) and 14 s (243 k-points) on 4 vCPUs (AMD EPYC).", "r²SCAN single point with band energies, 2 runs (7 atoms, 75 k-points): 10 s (bands at 13 k-points) and 24 s (bands at 50 k-points) on 4 vCPUs (AMD EPYC).", "r²SCAN+SOC single point with band energies, 3 runs (7 atoms, 75 k-points): from 10 s (bands at 29 k-points) to 16 s (bands at 30 k-points) on 16 vCPUs, summing to 39 s.", "r²SCAN+SOC single point with band energies (7 atoms, 75 k-points, bands at 90 k-points): 4.9 min on 4 vCPUs (Intel Xeon).", "BoltzTraP2, band interpolation and Boltzmann transport, 3 runs (7 atoms, 16 bands): from 14 s (111 irreducible k-points) to 18 s (166 irreducible k-points) on 4 vCPUs (AMD EPYC), summing to 48 s.", "BoltzTraP2, band interpolation and search for valleys (7 atoms, 16 bands, 82 irreducible k-points): 3 s on 4 vCPUs (Intel Xeon).", "Together these used 37 vCPU-minutes."]}}